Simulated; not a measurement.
{"formula": "Nd", "space_group": "P6_3/mmc", "property": "electric field gradients and quadrupole couplings", "method": {"name": "r²SCAN", "program": "our DFT code", "known_error": "In our tests on 74 crystals, 83 quadrupole couplings of various elements lay typically 10% from the measured ones, and within 25% four times in five, though small ones can be far off."}, "notes": ["In our tests on five metals of lanthanides with 4f in the core, each relaxed in both codes, our DFT code's and VASP's gradients at atoms other than the lanthanide and Pt differed by up to a quarter, and small ones and their asymmetries by more.", "The remaining notes are on the crystal's structure and ground state.", "Nd is calculated as trivalent, with its 4f electrons held in the core, so their moment and levels are left out. Its PAW file is pslibrary's, regenerated with an added f projector that was set by agreement with VASP."], "structure": {"cell": {"a": 3.714, "c": 11.911}, "sites": [["Nd", "2a", 0, 0, 0], ["Nd", "2c", "1/3", "2/3", 0.25]], "relaxed_in": "r²SCAN", "starting_structure": "a measured one from the Crystallography Open Database"}, "values": {"sites": null}, "ground_state": {"method": "r²SCAN", "program": "our DFT code", "energy_above_hull_meV_per_atom": 0, "magnetic_order_without_4f_moments": "none"}, "notes_on_the_results": {"notes": ["The gradients are for atoms at rest. Vzz is the tensor's principal value of largest size, in 10²¹ V/m², and η its asymmetry. A site's number counts its element's sites in the structure's order.", "At Nd1, Vzz = +2.38 along c and η = 0.", "At Nd2, Vzz = +2.10 along c and η = 0.", "Nothing at Nd counts as a value, since the 4f electrons are frozen as a round shell, which leaves out their own gradient."]}, "run_times": {"this_property": ["Our DFT code, r²SCAN single point with electric field gradients (4 atoms, 9,000 k-points): 6 s on 16 vCPUs (AMD EPYC).", "Our DFT code, r²SCAN single point with electric field gradients (4 atoms, 3,388 k-points): 11 s on 4 vCPUs (AMD EPYC).", "Together these used 2.3 vCPU-minutes."]}}